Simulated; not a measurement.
{"formula": "BiInMoO6", "space_group": "P-31c", "property": "band gap under pressure", "method": {"name": "r²SCAN, from cells of slightly less and more volume with the shape and atoms relaxed, at 0 K", "program": "dft", "known_error": "In our tests of r²SCAN on nine mostly stiff crystals without moments, the gap's dE/d ln V was on average 1.0 eV from the measured one and its dE/dP 7 meV per GPa, though a soft crystal's error per GPa can be many times that."}, "notes": ["The slopes leave out spin–orbit coupling, which can change them."], "structure": {"cell": {"a": 5.397, "c": 9.667}, "sites": [["Bi", "2b", 0, 0, 0], ["In", "2c", "1/3", "2/3", 0.25], ["Mo", "2d", "2/3", "1/3", 0.25], ["O", "12i", 0.0316, 0.3798, 0.6376]], "relaxed_in": "r²SCAN", "starting_structure": "a calculated one from the Alexandria database"}, "values": {"gap_slope_with_pressure_meV_per_GPa": -42.5, "gap_slope_with_log_volume_eV": 5.27, "least_direct_gap_slope_with_log_volume_eV": 5.4, "hydrostatic_bulk_modulus_GPa": 124}, "ground_state": {"method": "r²SCAN", "program": "dft", "energy_above_hull_meV_per_atom": 134, "band_gap_eV": 1.01, "band_gap_with_spin_orbit_eV": 0.92, "magnetic_order": "none"}, "notes_on_the_results": {"notes": ["With 2% less and more volume (steps of 0.02 in ln V), and the shape and atoms relaxed, the pressure changes by +2.57 and −2.39 GPa, which is a bulk modulus of 124 GPa. Each 1% of volume changes a by 0.15% and c by 0.69%.", "The r²SCAN gap changes by −106 meV when squeezed and by +105 meV when stretched, so dE/d ln V is 5.27 eV and dE/dP is −42.5 meV per GPa.", "The least direct gap changes by −109 meV when squeezed and by +107 meV when stretched, so its dE/d ln V is 5.40 eV and its dE/dP is −43.5 meV per GPa.", "The remaining notes are on the crystal's structure and ground state.", "At its size, the gap in r²SCAN is typically 20 to 40% too narrow, by our tests, and can be under half the real one."]}, "run_times": {"this_property": ["r²SCAN relaxation in a fixed cell, 5 runs (18 atoms, 196 k-points): from 11 s to 19 s (both of those: 4 steps) on 16 vCPUs, summing to 73 s.", "r²SCAN single point with band energies (18 atoms, 144 k-points, bands at 31 k-points): 7 s on 16 vCPUs (Intel Xeon).", "r²SCAN single point with band energies, 2 runs (18 atoms, 48 k-points, bands at 31 k-points): 25 s each on 4 vCPUs (Intel Xeon).", "Together these used 25 vCPU-minutes."]}}